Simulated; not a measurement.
{"material": "P-3m1 Ta₂C(01-11) on Pm-3m AuZn(110)", "family": "joints between two conductors", "design": {"substrate": "AuZn", "film": "Ta2C", "fit": 1}, "method": "One abrupt interface between two stoichiometric slabs in vacuum, at 0 K, with the film strained to the substrate. Indices are on the axes of each space group's standard setting. Each crystal was relaxed beforehand in r²SCAN+rVV10 in VASP. The learned potential PET-MAD ranked its faces and endings, and with D3 chose the arrangement, and but for magnetic metals and some other magnets set the film's thinning and inner displacements and each slab's far face, which DFT holds as they are. r²SCAN+rVV10 in our DFT code (PAW, 480 eV, dipole correction) relaxed up to 6 Å on each side of the interface, and the same atoms of each slab alone, for up to three pairs of endings. The values are those of the pair with the highest work of separation less the cost of its two cuts, which is the potential's less what the bare slabs gain in DFT.", "check_against_measurements": {"summary": "The works were compared with published values for 30 pairs. The 6 pairs of solid elements, whose values rest on estimated surface energies, were 0.27 J/m² off (root mean square), but the 24 of a metal on a carbide, nitride or boride, mostly measured as liquid drops and then raised by 28% (the median by which the solid metals' calculated surface energies exceed their liquids' measured surface tensions), were 1.3 J/m² too high on average, and their differences hardly beat predicting none (1.15 against 1.26 J/m²). The work functions of 41 faces, nearly all of elements, were 0.31 eV off, and 0.11 eV too low on average. Works between other compounds, and the distance, are unchecked. About a fifth of the library was added after this comparison: most of its magnets, ordered alloys and semimetals, every crystal of over 24 atoms, and those with Pr, Nd or a noble gas.", "properties": {"work of separation": {"bar": "missed, with an error in a change of 1.18 J/m², against a bar of 0.45 and 1.44 for predicting no change", "least_change_taken_as_resolved": "1.45 J/m²"}, "contact potential": {"bar": "missed, with an error in a change of 0.41 eV, against a bar of 0.30 and 0.82 for predicting no change", "least_change_taken_as_resolved": "0.45 eV"}}}, "warnings": ["Nothing tests how far the two crystals would react in time, or whether this interface could be grown. Other faces, endings or oxygen contents can give very different values."], "caution": "Some of these results are doubtful; see the notes after them.", "substrate": {"formula": "AuZn", "space_group": "Pm-3m", "lattice_lengths_A": [3.14, 3.14, 3.14], "face": "(110)", "cells_in_the_ending": 1, "outer_planes_before_relaxing": "AuZn, AuZn at 2.2 Å", "on_the_relaxed_bare_face": "each element's outermost atom lies at a depth of 0.0 Å for Zn and 0.0 Å for Au", "bare_work_function_eV": 4.95}, "film": {"formula": "Ta2C", "space_group": "P-3m1", "lattice_lengths_A": [3.103, 3.103, 4.935], "face": "(01-11)", "cells_in_the_ending": 1, "outer_planes_before_relaxing": "TaC, Ta at 0.4 Å, TaC at 2.5 Å, Ta at 2.7 Å", "on_the_relaxed_bare_face": "each element's outermost atom lies at a depth of 0.0 Å for C and 0.1 Å for Ta", "note": "The lattice lengths are the unstrained crystal's, and the bare levels the strained film's.", "bare_work_function_eV": 4.56}, "fit": "4 cells of Ta₂C(01-11) on 5 of AuZn(110), with [2-1-10] along [001], in 69.7 Å² and 120 atoms; the film is strained by +1.2% and −1.2% in the plane and +0.4% along its normal", "values": {"work_of_separation_J_per_m2": 2.95, "shortest_distance_across_A": 2.12, "contact_potential_eV": -0.4}, "standard_errors": {}, "definitions": {"work_of_separation_J_per_m2": "The energy to part the interface into two relaxed slabs, with the film still strained.", "shortest_distance_across_A": "The shortest distance between an atom of the substrate and one of the film.", "contact_potential_eV": "The film's work function less the substrate's, on the bare faces that join."}, "search": ["the learned potential PET-MAD, with D3's dispersion, relaxed 32 placings, and has a work of separation of 3.10 J/m² for this one", "AuZn ends, before relaxing and in one cell of its face, in AuZn, AuZn at 2.2 Å", "Ta₂C ends, before relaxing and in one cell of its face, in TaC, Ta at 0.4 Å, TaC at 2.5 Å, Ta at 2.7 Å"], "other_endings": [], "bonding": "shortest distance across 2.12 Å (C–Zn, the film's atom first); contacts within 1.17 times their covalent radii and 0.7 Å of both atoms' shortest: C–Zn 2.9 per nm² at 2.12–2.17 Å, C–Au 1.4 per nm² at 2.44 Å, Ta–Au 17.2 per nm² at 2.77–3.40 Å, Ta–Zn 10.0 per nm² at 2.80–3.06 Å", "structure": {"cell_A": [[3.14, 0.0, 0.0], [0.0, 22.202, 0.0], [0.0, 0.0, 38.4]], "symbols": "Au Zn Au Zn Au Zn Au Zn Au Zn Au Zn Au Zn Au Zn Au Zn Au Zn Au Zn Au Zn Au Zn Au Zn Au Zn Au Zn Au Zn Au Zn Au Zn Au Zn Au Zn Au Zn Au Zn Au Zn Au Zn Au Zn Au Zn Au Zn Au Zn Au Zn Ta C Ta Ta C Ta Ta C Ta Ta C Ta Ta C Ta Ta C Ta Ta C Ta Ta C Ta Ta C Ta Ta C Ta Ta C Ta Ta C Ta Ta C Ta Ta C Ta Ta C Ta Ta C Ta Ta C Ta Ta C Ta Ta C Ta Ta C Ta", "substrate_atoms": 60, "positions_from_the_learned_potential_A": [[3.14, 2.22, 7.72], [1.57, 22.2, 7.63], [3.14, 22.2, 9.93], [1.57, 2.22, 9.9], [0.0, 2.22, 12.12], [1.57, 0.0, 12.12], [0.01, 0.07, 14.34], [1.57, 2.34, 14.2], [0.01, 2.52, 16.27], [1.58, 0.09, 16.52], [0.01, 22.1, 18.87], [1.58, 1.95, 18.27], [3.14, 6.66, 7.72], [1.57, 4.44, 7.63], [3.14, 4.44, 9.93], [1.57, 6.66, 9.9], [0.0, 6.66, 12.12], [1.57, 4.44, 12.12], [3.14, 4.67, 14.31], [1.57, 6.76, 14.79], [0.01, 6.98, 17.19], [1.57, 4.72, 16.67], [0.01, 3.93, 18.94], [1.58, 6.16, 19.14], [3.14, 11.1, 7.72], [1.57, 8.88, 7.63], [3.14, 8.88, 9.93], [1.57, 11.1, 9.9], [0.0, 11.1, 12.12], [1.57, 8.88, 12.12], [0.0, 8.85, 14.24], [1.57, 11.11, 14.37], [0.01, 11.19, 16.62], [1.57, 9.04, 16.39], [1.58, 9.05, 18.97], [0.01, 11.22, 19.2], [3.14, 15.54, 7.72], [1.57, 13.32, 7.63], [3.14, 13.32, 9.93], [1.57, 15.54, 9.9], [0.0, 15.54, 12.12], [1.57, 13.32, 12.12], [0.0, 13.33, 14.3], [1.57, 15.55, 14.31], [0.0, 15.7, 16.49], [1.58, 13.41, 16.46], [0.01, 13.71, 18.55], [1.58, 15.74, 19.1], [3.14, 19.98, 7.72], [1.57, 17.76, 7.63], [3.14, 17.76, 9.93], [1.57, 19.98, 9.9], [0.0, 19.98, 12.12], [1.57, 17.76, 12.12], [0.0, 17.79, 14.25], [1.57, 20.05, 14.37], [0.0, 20.09, 16.63], [1.57, 17.91, 16.37], [0.01, 17.77, 18.51], [1.58, 19.97, 18.96], [0.01, 22.04, 30.74], [0.01, 17.93, 30.77], [1.58, 19.41, 30.46], [0.02, 17.76, 28.48], [1.58, 19.27, 28.35], [0.01, 20.78, 28.15], [1.58, 19.01, 26.18], [0.01, 20.53, 25.97], [1.58, 22.06, 25.76], [0.01, 20.3, 23.78], [1.58, 21.82, 23.57], [1.58, 17.77, 23.47], [1.58, 21.65, 21.41], [0.01, 0.97, 21.26], [0.01, 19.04, 21.12], [0.01, 10.94, 30.74], [0.01, 6.82, 30.77], [1.58, 8.3, 30.46], [0.02, 6.66, 28.48], [1.58, 8.17, 28.35], [0.01, 9.68, 28.15], [1.58, 7.9, 26.18], [0.01, 9.43, 25.97], [1.58, 10.96, 25.76], [0.01, 9.18, 23.8], [1.58, 10.71, 23.61], [1.58, 6.68, 23.44], [1.58, 10.49, 21.51], [0.01, 11.98, 21.22], [0.01, 7.94, 21.07], [1.58, 5.39, 30.74], [1.58, 1.27, 30.77], [0.01, 2.75, 30.46], [1.58, 1.1, 28.48], [0.01, 2.62, 28.35], [1.58, 4.13, 28.15], [0.01, 2.35, 26.18], [1.58, 3.88, 25.97], [0.01, 5.41, 25.76], [1.58, 3.64, 23.79], [0.01, 5.16, 23.6], [0.01, 1.13, 23.44], [0.01, 5.0, 21.47], [1.58, 6.48, 21.23], [1.58, 2.4, 21.04], [1.58, 16.49, 30.74], [1.58, 12.38, 30.77], [0.01, 13.86, 30.46], [1.58, 12.21, 28.48], [0.01, 13.72, 28.35], [1.58, 15.23, 28.15], [0.01, 13.46, 26.18], [1.58, 14.98, 25.97], [0.01, 16.51, 25.76], [1.58, 14.73, 23.78], [0.01, 16.25, 23.57], [0.01, 12.23, 23.42], [0.01, 16.1, 21.41], [1.58, 17.59, 21.31], [1.58, 13.45, 21.0]], "relaxed_positions_A": [[3.14, 2.22, 7.72], [1.57, 22.2, 7.63], [3.14, 22.2, 9.93], [1.57, 2.22, 9.9], [0.0, 2.22, 12.12], [1.57, 0.0, 12.12], [0.0, 0.02, 14.35], [1.57, 2.34, 14.17], [0.0, 2.5, 16.22], [1.57, 0.06, 16.58], [0.01, 22.24, 18.96], [1.57, 2.02, 18.23], [3.14, 6.66, 7.72], [1.57, 4.44, 7.63], [3.14, 4.44, 9.93], [1.57, 6.66, 9.9], [0.0, 6.66, 12.12], [1.57, 4.44, 12.12], [3.14, 4.71, 14.33], [1.57, 6.77, 14.82], [0.0, 6.99, 17.19], [1.57, 4.7, 16.7], [0.01, 3.97, 18.92], [1.58, 6.16, 19.17], [3.14, 11.1, 7.72], [1.57, 8.88, 7.63], [3.14, 8.88, 9.93], [1.57, 11.1, 9.9], [0.0, 11.1, 12.12], [1.57, 8.88, 12.12], [0.0, 8.84, 14.23], [1.57, 11.09, 14.37], [0.0, 11.22, 16.61], [1.57, 9.07, 16.41], [1.58, 9.02, 19.01], [0.01, 11.18, 19.2], [3.14, 15.54, 7.72], [1.57, 13.32, 7.63], [3.14, 13.32, 9.93], [1.57, 15.54, 9.9], [0.0, 15.54, 12.12], [1.57, 13.32, 12.12], [0.0, 13.32, 14.3], [1.57, 15.53, 14.34], [0.0, 15.7, 16.57], [1.57, 13.43, 16.5], [0.01, 13.71, 18.62], [1.58, 15.77, 19.08], [3.14, 19.98, 7.72], [1.57, 17.76, 7.63], [3.14, 17.76, 9.93], [1.57, 19.98, 9.9], [0.0, 19.98, 12.12], [1.57, 17.76, 12.12], [0.0, 17.76, 14.24], [1.57, 20.01, 14.4], [0.0, 20.11, 16.69], [1.57, 17.91, 16.37], [0.01, 17.82, 18.52], [1.58, 20.04, 18.99], [0.01, 22.03, 30.76], [0.01, 17.91, 30.79], [1.58, 19.39, 30.48], [0.01, 17.74, 28.5], [1.58, 19.25, 28.37], [0.01, 20.77, 28.17], [1.58, 18.99, 26.2], [0.01, 20.51, 25.99], [1.58, 22.04, 25.78], [0.01, 20.27, 23.82], [1.58, 21.8, 23.61], [1.58, 17.75, 23.47], [1.58, 21.6, 21.46], [0.01, 0.91, 21.24], [0.01, 18.99, 21.11], [0.01, 10.93, 30.76], [0.01, 6.81, 30.79], [1.58, 8.29, 30.48], [0.01, 6.64, 28.5], [1.58, 8.15, 28.37], [0.01, 9.67, 28.17], [1.58, 7.89, 26.2], [0.01, 9.41, 25.99], [1.58, 10.94, 25.78], [0.01, 9.15, 23.84], [1.58, 10.68, 23.64], [1.58, 6.65, 23.47], [1.58, 10.46, 21.53], [0.01, 11.93, 21.23], [0.01, 7.9, 21.1], [1.58, 5.37, 30.76], [1.58, 1.26, 30.79], [0.01, 2.74, 30.48], [1.58, 1.09, 28.5], [0.01, 2.6, 28.37], [1.58, 4.12, 28.17], [0.01, 2.34, 26.2], [1.58, 3.86, 25.99], [0.01, 5.39, 25.78], [1.58, 3.6, 23.82], [0.01, 5.13, 23.64], [0.01, 1.12, 23.44], [0.01, 4.95, 21.51], [1.58, 6.43, 21.27], [1.58, 2.36, 21.01], [1.58, 16.48, 30.76], [1.58, 12.36, 30.79], [0.01, 13.84, 30.48], [1.58, 12.19, 28.5], [0.01, 13.7, 28.37], [1.58, 15.22, 28.17], [0.01, 13.44, 26.2], [1.58, 14.96, 25.99], [0.01, 16.49, 25.78], [1.58, 14.7, 23.8], [0.01, 16.22, 23.6], [0.01, 12.19, 23.44], [0.01, 16.07, 21.44], [1.58, 17.56, 21.31], [1.58, 13.4, 21.01]], "largest_force_eV_per_A": 0.049}, "notes_on_the_results": {"warnings": ["The joined cell has rearranged, moving an atom of Zn in AuZn by 1.6 Å, and another search could end elsewhere."]}, "run_times": ["structure search with the learned potential PET-MAD and D3 (120 atoms): 157 s on 16 vCPUs (AMD EPYC).", "r²SCAN+rVV10 relaxation of a slab in our DFT code, 3 runs (60 to 120 atoms): 109 to 656 s each on 16 vCPUs (AMD EPYC).", "r²SCAN+rVV10 single point of a slab in our DFT code, 3 runs (60 to 120 atoms): 62 to 394 s each on 16 vCPUs (AMD EPYC, Intel Xeon)."]}